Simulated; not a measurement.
{"formula": "Cd2Re2O7", "space_group": "I-4m2", "property": "the elastic constants, and the bulk, shear and Young's moduli, in a hybrid", "method": {"name": "small strains in a hybrid, starting from the crystal as relaxed in B3LYP", "program": "dft", "run_in": "B3LYP", "as_run": ["The DFT code strained the relaxed crystal in B3LYP. Its stresses aren't corrected for its coarse k-mesh, since we make no such correction for a magnetic insulator."], "by_quantity": ["elastic constant C₁₁, elastic constant C₁₂, elastic constant C₁₃, elastic constant C₃₃, elastic constant C₄₄, elastic constant C₆₆: B3LYP; in the listed cell's axes, as a mean over any domains of the calculated I-4m2 structure"], "in_general": "The crystal is strained slightly along each independent direction, in the hybrid that relaxed it and its own magnetic order. Each cell's atoms are relaxed on a coarse k-mesh, and r²SCAN's change of stress on a fine one corrects for that, except in a magnetic or correlated insulator, or where a strain nearly closes r²SCAN's gap. The moduli are Hill's means at 0 K. The DFT code relaxes the crystal and each strained cell's atoms, and gives the stresses. Our own scripts combine them and fit the constants."}, "notes": ["The DFT code strained the relaxed crystal in B3LYP. Its stresses aren't corrected for its coarse k-mesh, since we make no such correction for a magnetic insulator."], "values": {"bulk_modulus_in_GPa": 174, "shear_modulus_in_GPa": 89, "Young's_modulus_in_GPa": 228}, "structure": {"cell": {"a": 7.293, "c": 10.399}, "sites": [["Cd", "8i", 0.2389, 0, 0.8636], ["Re", "8i", 0.2519, 0, 0.3765], ["O", "2a", 0, 0, 0], ["O", "2c", 0, 0.5, 0.25], ["O", "4e", 0, 0, 0.3052], ["O", "4f", 0, 0.5, 0.5792], ["O", "8g", 0.3116, 0.3116, 0], ["O", "8h", 0.3014, 0.8014, 0.25]], "relaxed_in": "B3LYP", "starting_structure": "a measured one from the Crystallography Open Database"}, "notes_on_the_results": {"notes": ["Elastic constants in GPa (atoms relaxed under strains of about 1%, x along a and y in the plane of a and b): C₁₁ = 306, C₁₂ = 105, C₁₃ = 120, C₃₃ = 263, C₄₄ = 95.7, C₆₆ = 79.1.", "A polycrystal, by Hill's mean: bulk modulus 174 GPa, shear modulus 88.9 GPa, Young's modulus 228 GPa, Poisson's ratio 0.28."]}, "run_times": {"this_calculation": ["B3LYP relaxation in a fixed cell for the elastic constants, 5 runs (44 atoms, 18 k-points, spin-polarised): from 2.2 min (7 steps) to 5.0 min (11 steps) on 32 vCPUs (AMD EPYC), summing to 17 min."]}}